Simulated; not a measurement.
{"material": "Nb on AlGaN₂(0001)", "family": "contacts to nitride semiconductors", "design": {"semiconductor": "AlGaN2", "face": "(0001)", "contact": "Nb"}, "name": "Nb on AlGaN₂(0001)", "semiconductor": "AlGaN2", "semiconductor_face": "(0001)", "contact": "Nb", "contact_structure": "bcc", "contact_space_group": "Im-3m", "spin": "none, so any magnetic order is left out", "terminating_element": null, "segregated_element": null, "method": "Periodic cells of alternating semiconductor and contact, each with two interfaces and its own orientation of the contact, which takes the strain. The learned potential PET-MAD chose each cell's endings and arrangement. Our DFT code then relaxed all but the semiconductor's middle in r²SCAN (PAW, 480 eV). A barrier joins r²SCAN's Fermi level to the bulk's HSE06 band edges through the electrostatic potential in that middle, with spin–orbit coupling in the valence edge. It is the named face's, and the interface energy is the mean of that face's and the opposite one's. The interface energy is against the bulk semiconductor and the strained contact, whose strain energy is the learned potential's, at the chemical potentials given, which are in the middle of any range that is left free, and against the pure element for any added atoms. That with no reservoir has each cell at the potentials that favour it least, of those that the two crystals allow with the difference between the two mixed elements held as given. A relaxation has settled once its forces are under 0.12 eV/Å and the next step promises under 0.03 eV, or once they are under 0.35 eV/Å and two steps have gained under 0.03 eV.", "check_against_measurements": {"summary": "This method failed its comparison with measurements on such contacts. Against published electron barriers of 13 contacts on GaN and AlN, it was 1.16 eV off (root mean square), though studies of n-type and p-type layers differ by more than that among themselves. Within one study, the difference between two contacts was 1.00 eV off, which is worse than the 0.42 eV of predicting none. AlGaN₂, BN, most compounds and interface energies are unchecked. That comparison came before the search was made to favour stoichiometric faces, and a rerun of most of its cases was still worse than predicting none. The calculated gaps of GaN and AlN are 3.15 and 5.61 eV, against a measured 3.43 (Liu et al., MRS Proceedings) and 6.02 (Physical Review B 82, 075208, 2010). So these values are this method's, and aren't known to be a real contact's.", "properties": {}}, "notes": ["across this face the ordered alloy is a stack of pure planes, and each face is tried with only three of its four endings, so which parent compound's layer the contact meets, and a surplus of up to a plane, needn't be a preference", "on this polar face the barrier is rough, as the potential's slope in the semiconductor's middle is followed in a straight line to the face", "every interface is clean and at 0 K; the search lets the outer 3 to 4 Å of each crystal mix, which for a reactive metal can take up most or all of the contact, as that may be only 11 Å thick", "the search is short and can miss the lowest arrangement, and the barriers have no image lowering or band bending", "the k-mesh is shifted to leave out the zone's centre, so states at a band's very edge aren't sampled; a negative barrier means that the Fermi level lies in the band, and its size is rough", "VASP supplied the band edges' small steps from the k-mesh to the true extrema, and the spin–orbit shift", "the two mixed elements' chemical potentials differ as the energies of formation of AlN and GaN do, or as nearly as the contact allows", "in choosing the cells, any more or less N than a stoichiometric face has was priced at whichever end of the semiconductor's range of chemical potentials favours it least", "AlGaN₂ is an ordered crystal, which stands for the alloy with equal parts", "the search could add or remove outer atoms, so the element that meets the contact needn't be the one that usually ends this face"], "caution": "Some of these results are doubtful; see the notes after them.", "electron_barrier_eV": 1.69, "hole_barrier_eV": 2.5, "hse06_band_gap_eV": 4.18, "interface_energy_J_per_m2": -0.48, "interface_energy_with_no_reservoir_J_per_m2": 0.25, "values_are": "means over the cells", "cells_without_a_result": 0, "barrier_standard_error_eV": 0.16, "barrier_standard_error_is": "from the 0.27 eV by which such a contact's cells usually scatter", "chemical_potentials_against_the_elements_eV": {"Al": -2.6, "Ga": -0.65, "N": -0.65, "Nb": 0.0}, "cells": [{"contact_face": "(110)", "contact_strains_percent": [1.4, -2.6], "area_angstrom2": 68.5, "formula": "Al32Ga40N82Nb52", "electron_barrier_eV": 1.49, "hole_barrier_eV": 2.69, "interface_energy_J_per_m2": -0.5, "rough_electron_barrier_at_the_opposite_face_eV": 1.33, "k_mesh": [6, 2, 1], "largest_force_eV_per_angstrom": 0.1, "relaxation_settled": true, "thickest_mixed_layer_angstrom": 1.1, "contact_atoms": 52, "contact_atoms_over_3.6_angstrom_from_the_semiconductors": 28, "structure_from_the_learned_potential": {"lattice_angstrom": [[0.0, 5.448, 0.0], [-12.582, 0.0, 0.0], [2.376, 1.954, 38.179]], "species": ["Nb", "Nb", "Nb", "Nb", "Nb", "Nb", "Nb", "Nb", "Nb", "N", "N", "Nb", "Nb", "Nb", "Nb", "Nb", "Nb", "Nb", "Nb", "N", "N", "N", "N", "N", "N", "N", "N", "Ga", "Ga", "Ga", "Ga", "Ga", "Ga", "Ga", "Ga", "N", "N", "N", "N", "N", "N", "N", "N", "Al", "Al", "Al", "Al", "Al", "Al", "Al", "Al", "N", "N", "N", "N", "N", "N", "N", "N", "Ga", "Ga", "Ga", "Ga", "Ga", "Ga", "Ga", "Ga", "N", "N", "N", "N", "N", "N", "N", "N", "Al", "Al", "Al", "Al", "Al", "Al", "Al", "Al", "N", "N", "N", "N", "N", "N", "N", "N", "Ga", "Ga", "Ga", "Ga", "Ga", "Ga", "Ga", "Ga", "N", "N", "N", "N", "N", "N", "N", "N", "Al", "Al", "Al", "Al", "Al", "Al", "Al", "Al", "N", "N", "N", "N", "N", "N", "N", "N", "Ga", "Ga", "Ga", "Ga", "Ga", "Ga", "Ga", "Ga", "N", "N", "N", "N", "N", "N", "N", "N", "Al", "Al", "Al", "Al", "Al", "Al", "Al", "Al", "N", "N", "N", "N", "N", "N", "N", "N", "Ga", "Ga", "Ga", "Ga", "Ga", "Ga", "Ga", "Ga", "N", "N", "N", "N", "N", "N", "N", "N", "Nb", "Nb", "Nb", "Nb", "Nb", "Nb", "Nb", "Nb", "Nb", "Nb", "Nb", "Nb", "Nb", "Nb", "Nb", "Nb", "Nb", "Nb", "Nb", "Nb", "Nb", "Nb", "Nb", "Nb", "Nb", "Nb", "Nb", "Nb", "Nb", "Nb", "Nb", "Nb", "Nb", "Nb", "Nb"], "cartesian_positions_angstrom": [[-7.827, 5.111, -15.185], [-4.827, 0.459, -15.084], [-3.465, 3.476, -15.116], [-9.222, 2.023, -15.172], [-0.705, 3.962, -15.041], [-11.927, 1.434, -15.041], [-10.566, 4.409, -15.047], [-2.083, 1.02, -15.003], [-6.38, 2.698, -14.909], [-7.886, 1.16, -13.578], [-6.234, 3.349, -12.904], [-6.345, 5.367, -12.763], [-4.409, 2.56, -12.604], [-9.591, 0.22, -12.628], [-8.24, 3.005, -12.581], [-2.908, 5.12, -12.614], [-11.149, 2.793, -12.536], [-1.421, 2.641, -12.524], [-0.029, 5.403, -12.52], [-6.285, 0.015, -10.62], [-3.128, 5.413, -10.556], [-4.683, 2.689, -10.535], [-7.9, 2.754, -10.537], [-9.446, 0.035, -10.541], [-11.03, 2.741, -10.474], [-0.002, 5.443, -10.463], [-1.558, 2.686, -10.464], [-6.301, 1.825, -9.912], [-4.732, 4.529, -9.901], [-7.853, 4.584, -9.875], [-3.138, 1.769, -9.832], [-9.444, 1.836, -9.829], [-10.99, 4.557, -9.821], [-1.572, 4.51, -9.815], [-12.572, 1.804, -9.786], [-6.296, 1.819, -7.95], [-4.722, 4.539, -7.944], [-7.862, 4.552, -7.93], [-3.146, 1.801, -7.899], [-9.436, 1.822, -7.896], [-11.002, 4.544, -7.886], [-1.575, 4.53, -7.884], [-12.578, 1.811, -7.862], [-4.727, 2.723, -7.334], [-6.289, 0.008, -7.333], [-7.856, 2.732, -7.327], [-3.156, 5.436, -7.306], [-9.428, 0.006, -7.303], [-11.003, 2.727, -7.288], [-1.579, 2.714, -7.29], [0.001, 5.44, -7.286], [-9.433, 0.002, -5.429], [-11.008, 2.726, -5.419], [-6.29, 5.452, -5.45], [-7.86, 2.728, -5.446], [-3.152, 5.444, -5.432], [-4.722, 2.725, -5.45], [-0.002, -0.003, -5.418], [-1.578, 2.721, -5.421], [-11.005, 4.543, -4.744], [-12.582, 1.816, -4.744], [-7.859, 4.542, -4.754], [-9.43, 1.82, -4.75], [-4.724, 4.538, -4.754], [-6.291, 1.817, -4.757], [-1.578, 4.539, -4.745], [-3.154, 1.814, -4.751], [-11.009, 4.54, -2.798], [-12.582, 1.816, -2.798], [-7.864, 4.54, -2.798], [-9.436, 1.816, -2.798], [-4.718, 4.54, -2.798], [-6.291, 1.816, -2.798], [-1.573, 4.54, -2.798], [-3.145, 1.816, -2.798], [-9.436, 0.0, -2.226], [-11.009, 2.724, -2.226], [-6.291, 5.448, -2.226], [-7.864, 2.724, -2.226], [-3.145, 5.448, -2.226], [-4.718, 2.724, -2.226], [0.0, 0.0, -2.226], [-1.573, 2.724, -2.226], [-9.436, 0.0, -0.334], [-11.009, 2.724, -0.334], [-6.291, 5.448, -0.334], [-7.864, 2.724, -0.334], [-3.145, 5.448, -0.334], [-4.718, 2.724, -0.334], [0.0, 0.0, -0.334], [-1.573, 2.724, -0.334], [-11.009, 4.54, 0.334], [-12.582, 1.816, 0.334], [-7.864, 4.54, 0.334], [-9.436, 1.816, 0.334], [-4.718, 4.54, 0.334], [-6.291, 1.816, 0.334], [-1.573, 4.54, 0.334], [-3.145, 1.816, 0.334], [-11.009, 4.54, 2.3], [-12.582, 1.816, 2.3], [-7.864, 4.54, 2.3], [-9.436, 1.816, 2.3], [-4.718, 4.54, 2.3], [-6.291, 1.816, 2.3], [-1.573, 4.54, 2.3], [-3.145, 1.816, 2.3], [-9.436, 0.0, 2.872], [-11.009, 2.724, 2.872], [-6.291, 5.448, 2.872], [-7.864, 2.724, 2.872], [-3.145, 5.448, 2.872], [-4.718, 2.724, 2.872], [0.0, 0.0, 2.872], [-1.573, 2.724, 2.872], [-9.438, -0.0, 4.769], [-11.012, 2.723, 4.769], [-6.29, 5.449, 4.771], [-7.864, 2.725, 4.769], [-3.146, 5.45, 4.772], [-4.717, 2.726, 4.771], [-0.003, 0.0, 4.77], [-1.575, 2.726, 4.771], [-11.012, 4.54, 5.421], [-12.585, 1.816, 5.425], [-7.864, 4.542, 5.42], [-9.438, 1.817, 5.419], [-4.716, 4.542, 5.427], [-6.289, 1.818, 5.423], [-1.575, 4.541, 5.428], [-3.146, 1.818, 5.429], [-9.437, 1.816, 7.391], [-11.012, 4.537, 7.393], [-7.862, 4.542, 7.393], [-0.003, 1.813, 7.399], [-6.287, 1.82, 7.397], [-1.574, 4.54, 7.403], [-4.714, 4.544, 7.403], [-3.144, 1.818, 7.405], [-9.439, -0.002, 7.944], [-11.011, 2.721, 7.948], [-7.864, 2.725, 7.945], [-0.001, 5.446, 7.957], [-6.29, 0.004, 7.951], [-1.571, 2.726, 7.964], [-4.715, 2.729, 7.96], [-3.142, 0.004, 7.966], [-9.443, 5.441, 9.848], [-11.011, 2.715, 9.853], [-7.87, 2.724, 9.85], [-12.579, 5.442, 9.865], [-6.293, 0.008, 9.858], [-1.566, 2.728, 9.876], [-4.714, 2.737, 9.87], [-3.137, 0.011, 9.88], [-9.439, 1.807, 10.484], [-11.008, 4.526, 10.494], [-7.868, 4.541, 10.482], [-12.576, 1.806, 10.506], [-6.294, 1.827, 10.491], [-4.719, 4.558, 10.505], [-1.566, 4.542, 10.522], [-3.142, 1.831, 10.521], [-7.901, 4.55, 12.437], [-9.473, 1.774, 12.444], [-6.317, 1.872, 12.446], [-11.025, 4.468, 12.462], [-4.723, 4.619, 12.466], [-12.563, 1.753, 12.479], [-3.118, 1.878, 12.493], [-1.528, 4.536, 12.501], [-1.64, 0.883, 13.466], [-12.592, 3.542, 13.463], [-10.989, 0.832, 13.463], [-3.238, 3.695, 13.497], [-9.421, 3.6, 13.462], [-7.873, 0.928, 13.463], [-6.331, 3.699, 13.477], [-4.786, 1.001, 13.5], [-7.449, 2.504, 15.854], [-8.86, 5.031, 15.862], [-6.032, 5.438, 15.875], [-3.181, 0.563, 15.916], [-4.607, 2.966, 15.899], [-10.255, 2.084, 15.893], [-1.792, 3.691, 15.972], [-11.636, 4.519, 15.951], [-0.422, 1.416, 16.006], [-2.566, 2.202, 18.363], [-1.175, 5.268, 18.385], [-12.353, 2.874, 18.359], [-5.355, 1.574, 18.27], [-3.955, 4.603, 18.315], [-8.158, 1.022, 18.256], [-6.76, 4.015, 18.256], [-10.95, 0.452, 18.323], [-9.554, 3.465, 18.286], [-3.285, 0.737, 20.748], [-1.878, 3.789, 20.767], [-0.453, 1.368, 20.754], [-6.071, 0.057, 20.631], [-4.655, 3.126, 20.681], [-8.86, 4.942, 20.689], [-7.46, 2.491, 20.666], [-11.636, 4.369, 20.737], [-10.242, 1.934, 20.707]]}, "structure_relaxed_in_r2scan": {"lattice_angstrom": [[0.0, 5.448, 0.0], [-12.582, 0.0, 0.0], [2.355, 2.065, 38.082]], "species": ["Nb", "Nb", "Nb", "Nb", "Nb", "Nb", "Nb", "Nb", "Nb", "N", "N", "Nb", "Nb", "Nb", "Nb", "Nb", "Nb", "Nb", "Nb", "N", "N", "N", "N", "N", "N", "N", "N", "Ga", "Ga", "Ga", "Ga", "Ga", "Ga", "Ga", "Ga", "N", "N", "N", "N", "N", "N", "N", "N", "Al", "Al", "Al", "Al", "Al", "Al", "Al", "Al", "N", "N", "N", "N", "N", "N", "N", "N", "Ga", "Ga", "Ga", "Ga", "Ga", "Ga", "Ga", "Ga", "N", "N", "N", "N", "N", "N", "N", "N", "Al", "Al", "Al", "Al", "Al", "Al", "Al", "Al", "N", "N", "N", "N", "N", "N", "N", "N", "Ga", "Ga", "Ga", "Ga", "Ga", "Ga", "Ga", "Ga", "N", "N", "N", "N", "N", "N", "N", "N", "Al", "Al", "Al", "Al", "Al", "Al", "Al", "Al", "N", "N", "N", "N", "N", "N", "N", "N", "Ga", "Ga", "Ga", "Ga", "Ga", "Ga", "Ga", "Ga", "N", "N", "N", "N", "N", "N", "N", "N", "Al", "Al", "Al", "Al", "Al", "Al", "Al", "Al", "N", "N", "N", "N", "N", "N", "N", "N", "Ga", "Ga", "Ga", "Ga", "Ga", "Ga", "Ga", "Ga", "N", "N", "N", "N", "N", "N", "N", "N", "Nb", "Nb", "Nb", "Nb", "Nb", "Nb", "Nb", "Nb", "Nb", "Nb", "Nb", "Nb", "Nb", "Nb", "Nb", "Nb", "Nb", "Nb", "Nb", "Nb", "Nb", "Nb", "Nb", "Nb", "Nb", "Nb", "Nb", "Nb", "Nb", "Nb", "Nb", "Nb", "Nb", "Nb", "Nb"], "cartesian_positions_angstrom": [[-7.85, 5.056, -15.137], [-4.749, 0.194, -14.856], [-3.37, 3.263, -15.111], [-9.264, 2.031, -15.167], [-0.649, 3.904, -15.022], [-11.926, 1.417, -15.016], [-10.576, 4.435, -15.034], [-2.026, 0.887, -14.937], [-6.393, 2.527, -14.841], [-7.924, 1.183, -13.606], [-6.254, 3.317, -12.838], [-6.473, 5.32, -12.732], [-4.436, 2.584, -12.62], [-9.637, 0.32, -12.636], [-8.306, 3.045, -12.624], [-2.83, 4.917, -12.67], [-11.167, 2.849, -12.516], [-1.337, 2.618, -12.528], [0.026, 5.392, -12.516], [-6.285, 0.035, -10.582], [-3.121, 5.416, -10.587], [-4.684, 2.69, -10.518], [-7.904, 2.774, -10.53], [-9.453, 0.049, -10.521], [-11.025, 2.752, -10.443], [0.003, 5.45, -10.442], [-1.561, 2.679, -10.451], [-6.31, 1.849, -9.911], [-4.715, 4.541, -9.926], [-7.863, 4.594, -9.882], [-3.136, 1.759, -9.845], [-9.437, 1.851, -9.834], [-10.988, 4.569, -9.818], [-1.577, 4.511, -9.841], [-12.569, 1.809, -9.791], [-6.298, 1.828, -7.932], [-4.721, 4.545, -7.936], [-7.864, 4.559, -7.909], [-3.147, 1.802, -7.89], [-9.436, 1.826, -7.875], [-11.004, 4.548, -7.862], [-1.578, 4.535, -7.878], [-12.579, 1.815, -7.847], [-4.725, 2.729, -7.344], [-6.287, 0.013, -7.341], [-7.859, 2.739, -7.327], [-3.156, 5.439, -7.313], [-9.429, 0.011, -7.302], [-11.004, 2.73, -7.291], [-1.58, 2.719, -7.301], [-0.004, 5.443, -7.293], [-9.432, 0.004, -5.415], [-11.007, 2.727, -5.408], [-6.288, 5.454, -5.442], [-7.859, 2.732, -5.432], [-3.151, 5.446, -5.424], [-4.721, 2.728, -5.444], [-0.003, -0.002, -5.409], [-1.578, 2.722, -5.415], [-11.006, 4.544, -4.751], [-12.584, 1.817, -4.752], [-7.857, 4.545, -4.76], [-9.429, 1.822, -4.755], [-4.724, 4.54, -4.761], [-6.289, 1.819, -4.764], [-1.578, 4.539, -4.753], [-3.154, 1.816, -4.76], [-11.009, 4.54, -2.798], [-12.582, 1.816, -2.798], [-7.864, 4.54, -2.798], [-9.436, 1.816, -2.798], [-4.718, 4.54, -2.798], [-6.291, 1.816, -2.798], [-1.573, 4.54, -2.798], [-3.145, 1.816, -2.798], [-9.436, 0.0, -2.226], [-11.009, 2.724, -2.226], [-6.291, 5.448, -2.226], [-7.864, 2.724, -2.226], [-3.145, 5.448, -2.226], [-4.718, 2.724, -2.226], [0.0, 0.0, -2.226], [-1.573, 2.724, -2.226], [-9.436, 0.0, -0.334], [-11.009, 2.724, -0.334], [-6.291, 5.448, -0.334], [-7.864, 2.724, -0.334], [-3.145, 5.448, -0.334], [-4.718, 2.724, -0.334], [0.0, 0.0, -0.334], [-1.573, 2.724, -0.334], [-11.009, 4.54, 0.334], [-12.582, 1.816, 0.334], [-7.864, 4.54, 0.334], [-9.436, 1.816, 0.334], [-4.718, 4.54, 0.334], [-6.291, 1.816, 0.334], [-1.573, 4.54, 0.334], [-3.145, 1.816, 0.334], [-11.009, 4.54, 2.3], [-12.582, 1.816, 2.3], [-7.864, 4.54, 2.3], [-9.436, 1.816, 2.3], [-4.718, 4.54, 2.3], [-6.291, 1.816, 2.3], [-1.573, 4.54, 2.3], [-3.145, 1.816, 2.3], [-9.436, 0.0, 2.872], [-11.009, 2.724, 2.872], [-6.291, 5.448, 2.872], [-7.864, 2.724, 2.872], [-3.145, 5.448, 2.872], [-4.718, 2.724, 2.872], [0.0, 0.0, 2.872], [-1.573, 2.724, 2.872], [-9.435, -0.004, 4.766], [-11.008, 2.719, 4.765], [-6.29, 5.446, 4.767], [-7.862, 2.721, 4.767], [-3.146, 5.445, 4.767], [-4.718, 2.722, 4.768], [-0.001, -0.005, 4.766], [-1.574, 2.72, 4.766], [-11.008, 4.535, 5.424], [-12.583, 1.812, 5.424], [-7.861, 4.536, 5.428], [-9.434, 1.812, 5.426], [-4.718, 4.537, 5.432], [-6.289, 1.813, 5.431], [-1.574, 4.536, 5.427], [-3.147, 1.813, 5.43], [-9.434, 1.807, 7.389], [-11.008, 4.53, 7.386], [-7.861, 4.533, 7.392], [-0.001, 1.806, 7.387], [-6.288, 1.811, 7.396], [-1.575, 4.532, 7.392], [-4.718, 4.535, 7.397], [-3.147, 1.81, 7.395], [-9.436, -0.011, 7.959], [-11.009, 2.712, 7.955], [-7.863, 2.717, 7.964], [0.001, 5.437, 7.956], [-6.29, -0.005, 7.97], [-1.572, 2.715, 7.963], [-4.717, 2.72, 7.973], [-3.145, -0.006, 7.97], [-9.44, 5.43, 9.852], [-11.01, 2.703, 9.848], [-7.867, 2.714, 9.859], [-12.577, 5.43, 9.849], [-6.292, -0.004, 9.867], [-1.567, 2.712, 9.858], [-4.714, 2.722, 9.872], [-3.14, -0.005, 9.868], [-9.437, 1.797, 10.502], [-11.009, 4.514, 10.498], [-7.865, 4.53, 10.516], [-12.58, 1.793, 10.504], [-6.292, 1.815, 10.524], [-4.717, 4.542, 10.525], [-1.565, 4.528, 10.51], [-3.139, 1.813, 10.525], [-7.917, 4.558, 12.46], [-9.49, 1.779, 12.454], [-6.331, 1.868, 12.467], [-11.05, 4.453, 12.457], [-4.739, 4.589, 12.477], [-12.59, 1.732, 12.46], [-3.136, 1.828, 12.477], [-1.548, 4.504, 12.459], [-1.7, 0.838, 13.505], [-12.67, 3.519, 13.449], [-11.038, 0.816, 13.418], [-3.272, 3.652, 13.492], [-9.456, 3.602, 13.477], [-7.911, 0.943, 13.524], [-6.38, 3.706, 13.529], [-4.831, 0.982, 13.516], [-7.453, 2.53, 15.924], [-8.835, 5.02, 15.92], [-6.054, 5.493, 15.93], [-3.2, 0.626, 15.899], [-4.633, 3.039, 15.894], [-10.211, 2.047, 15.93], [-1.779, 3.714, 15.927], [-11.594, 4.474, 15.935], [-0.371, 1.399, 15.962], [-2.535, 2.237, 18.355], [-1.172, 5.303, 18.364], [-12.381, 2.895, 18.316], [-5.29, 1.632, 18.308], [-3.904, 4.648, 18.327], [-8.135, 1.102, 18.262], [-6.711, 4.095, 18.3], [-10.966, 0.472, 18.294], [-9.569, 3.515, 18.284], [-3.248, 0.744, 20.753], [-1.875, 3.805, 20.726], [-0.468, 1.397, 20.719], [-6.037, 0.132, 20.611], [-4.61, 3.17, 20.659], [-8.88, 5.042, 20.629], [-7.453, 2.588, 20.617], [-11.661, 4.373, 20.681], [-10.252, 1.987, 20.665]]}}, {"contact_face": "(110)", "contact_strains_percent": [2.1, -4.8], "area_angstrom2": 60.0, "formula": "Al28Ga36N71Nb46", "electron_barrier_eV": 1.59, "hole_barrier_eV": 2.59, "interface_energy_J_per_m2": -0.37, "rough_electron_barrier_at_the_opposite_face_eV": 1.38, "k_mesh": [6, 2, 1], "largest_force_eV_per_angstrom": 0.081, "relaxation_settled": true, "thickest_mixed_layer_angstrom": 1.4, "contact_atoms": 46, "contact_atoms_over_3.6_angstrom_from_the_semiconductors": 24, "structure_from_the_learned_potential": {"lattice_angstrom": [[0.0, 5.448, 0.0], [-11.009, -2.724, 0.0], [4.947, -0.175, 38.332]], "species": ["Nb", "Nb", "Nb", "Nb", "Nb", "Nb", "Nb", "Nb", "N", "Ga", "Nb", "Nb", "Nb", "Nb", "Nb", "Nb", "Nb", "N", "N", "N", "N", "N", "N", "N", "Ga", "Ga", "Ga", "Ga", "Ga", "Ga", "Ga", "N", "N", "N", "N", "N", "N", "N", "Al", "Al", "Al", "Al", "Al", "Al", "Al", "N", "N", "N", "N", "N", "N", "N", "Ga", "Ga", "Ga", "Ga", "Ga", "Ga", "Ga", "N", "N", "N", "N", "N", "N", "N", "Al", "Al", "Al", "Al", "Al", "Al", "Al", "N", "N", "N", "N", "N", "N", "N", "Ga", "Ga", "Ga", "Ga", "Ga", "Ga", "Ga", "N", "N", "N", "N", "N", "N", "N", "Al", "Al", "Al", "Al", "Al", "Al", "Al", "N", "N", "N", "N", "N", "N", "N", "Ga", "Ga", "Ga", "Ga", "Ga", "Ga", "Ga", "N", "N", "N", "N", "N", "N", "N", "Al", "Al", "Al", "Al", "Al", "Al", "Al", "N", "N", "N", "N", "N", "N", "N", "Ga", "Ga", "Ga", "Ga", "Ga", "Ga", "Ga", "N", "N", "N", "N", "N", "N", "N", "Nb", "Nb", "Nb", "Nb", "Nb", "Nb", "Nb", "Nb", "Nb", "Nb", "Nb", "Nb", "Nb", "Nb", "Nb", "Nb", "Nb", "Nb", "Nb", "Nb", "Nb", "Nb", "Nb", "Nb", "Nb", "Nb", "Nb", "Nb", "Nb", "Nb", "Nb"], "cartesian_positions_angstrom": [[-0.15, 3.444, -15.277], [-4.595, -0.369, -15.191], [-3.014, 2.988, -15.163], [-5.873, 2.056, -15.152], [-8.565, 1.402, -15.08], [-7.267, -1.036, -15.073], [-9.969, -1.675, -15.07], [-1.761, 0.41, -15.048], [-1.519, 4.05, -13.801], [-3.82, 1.355, -13.328], [-1.16, 2.237, -12.737], [-10.888, 2.394, -12.642], [-6.434, 0.308, -12.61], [-5.252, 3.34, -12.594], [-7.955, 2.811, -12.575], [-9.37, -0.091, -12.558], [-2.963, 4.639, -12.418], [-1.586, 2.698, -10.659], [-4.757, 2.792, -10.552], [-11.002, 2.676, -10.548], [-6.281, 0.04, -10.514], [-7.86, 2.74, -10.494], [-9.432, -0.016, -10.494], [-3.121, -0.05, -10.469], [-3.172, 1.817, -9.95], [-0.012, 1.778, -9.879], [-9.425, 1.81, -9.839], [-7.841, -0.891, -9.833], [-6.281, 1.849, -9.826], [-1.535, 4.488, -9.819], [-4.728, -0.875, -9.793], [-3.15, 1.821, -7.96], [-0.01, 1.806, -7.932], [-9.432, 1.815, -7.901], [-7.859, -0.902, -7.896], [-6.288, 1.822, -7.891], [-1.563, 4.522, -7.898], [-4.724, -0.899, -7.875], [-3.141, 0.012, -7.325], [-9.443, -0.004, -7.316], [-1.583, 2.706, -7.319], [-4.708, 2.723, -7.31], [-7.861, 2.728, -7.301], [-11.006, 2.718, -7.308], [-6.294, 0.009, -7.288], [-9.444, -0.001, -5.439], [-6.294, 0.004, -5.418], [-7.866, 2.726, -5.428], [-3.142, 0.005, -5.444], [-4.714, 2.724, -5.432], [-0.001, 0.001, -5.434], [-1.576, 2.719, -5.441], [-11.013, -0.908, -4.751], [-7.869, -0.906, -4.749], [-9.438, 1.815, -4.751], [-4.714, -0.905, -4.754], [-6.289, 1.822, -4.748], [-1.575, 4.538, -4.756], [-3.145, 1.815, -4.749], [-11.009, -0.908, -2.798], [-7.864, -0.908, -2.798], [-9.436, 1.816, -2.798], [-4.718, -0.908, -2.798], [-6.291, 1.816, -2.798], [-1.573, 4.54, -2.798], [-3.145, 1.816, -2.798], [-9.436, 0.0, -2.226], [-6.291, 0.0, -2.226], [-7.864, 2.724, -2.226], [-3.145, 0.0, -2.226], [-4.718, 2.724, -2.226], [0.0, 0.0, -2.226], [-1.573, 2.724, -2.226], [-9.436, 0.0, -0.334], [-6.291, 0.0, -0.334], [-7.864, 2.724, -0.334], [-3.145, 0.0, -0.334], [-4.718, 2.724, -0.334], [0.0, 0.0, -0.334], [-1.573, 2.724, -0.334], [-11.009, -0.908, 0.334], [-7.864, -0.908, 0.334], [-9.436, 1.816, 0.334], [-4.718, -0.908, 0.334], [-6.291, 1.816, 0.334], [-1.573, 4.54, 0.334], [-3.145, 1.816, 0.334], [-11.009, -0.908, 2.3], [-7.864, -0.908, 2.3], [-9.436, 1.816, 2.3], [-4.718, -0.908, 2.3], [-6.291, 1.816, 2.3], [-1.573, 4.54, 2.3], [-3.145, 1.816, 2.3], [-9.436, 0.0, 2.872], [-6.291, 0.0, 2.872], [-7.864, 2.724, 2.872], [-3.145, 0.0, 2.872], [-4.718, 2.724, 2.872], [0.0, 0.0, 2.872], [-1.573, 2.724, 2.872], [-9.438, 0.0, 4.771], [-6.291, 0.002, 4.771], [-7.865, 2.725, 4.771], [-3.146, 0.001, 4.772], [-4.718, 2.725, 4.771], [-0.002, 0.0, 4.772], [-1.574, 2.724, 4.772], [-11.011, -0.908, 5.424], [-7.864, -0.906, 5.421], [-9.438, 1.817, 5.422], [-4.718, -0.907, 5.424], [-6.29, 1.818, 5.422], [-1.574, 4.54, 5.425], [-3.146, 1.816, 5.425], [-7.862, -0.904, 7.396], [-9.436, 1.817, 7.397], [-6.288, 1.82, 7.398], [-0.002, 1.814, 7.401], [-4.716, -0.906, 7.401], [-1.575, 4.536, 7.403], [-3.146, 1.814, 7.402], [-7.862, 2.728, 7.945], [-6.288, 0.005, 7.949], [-9.437, 0.0, 7.946], [-4.715, 2.727, 7.957], [-0.003, 5.445, 7.952], [-3.144, 0.0, 7.961], [-1.575, 2.72, 7.959], [-7.864, 2.734, 9.851], [-6.288, 0.014, 9.856], [-9.439, -0.001, 9.852], [-0.006, 5.438, 9.86], [-4.713, 2.733, 9.867], [-1.578, 2.713, 9.87], [-3.143, -0.001, 9.873], [-7.86, -0.896, 10.485], [-6.292, 1.832, 10.493], [-9.432, 1.817, 10.484], [-4.722, -0.898, 10.505], [-11.006, -0.918, 10.493], [-1.573, 4.527, 10.51], [-3.15, 1.812, 10.52], [-9.387, 1.811, 12.439], [-7.816, -0.863, 12.445], [-10.977, -0.958, 12.451], [-6.276, 1.882, 12.46], [-4.739, -0.865, 12.479], [-1.575, 4.475, 12.477], [-3.179, 1.794, 12.499], [-4.675, 2.807, 13.456], [-3.05, -0.01, 13.48], [-6.291, 0.091, 13.463], [-7.869, 2.768, 13.463], [-9.413, -0.011, 13.472], [-1.483, 2.646, 13.504], [-10.957, 2.661, 13.49], [-9.84, -1.61, 15.869], [-8.456, 1.354, 15.875], [-0.215, 3.578, 15.892], [-1.623, 0.535, 15.911], [-3.014, 2.864, 15.941], [-7.094, -1.099, 15.916], [-5.734, 1.97, 15.979], [-4.381, -0.326, 16.006], [-2.259, 4.349, 18.368], [-0.882, 1.97, 18.33], [-5.008, 3.612, 18.389], [-3.621, 1.261, 18.393], [-7.781, 2.946, 18.345], [-6.387, 0.551, 18.356], [-10.522, 2.302, 18.315], [-9.148, -0.102, 18.313], [-2.946, 2.777, 20.798], [-1.56, 0.395, 20.779], [-5.683, 2.128, 20.772], [-4.307, -0.286, 20.796], [-8.446, 1.465, 20.761], [-7.089, -0.945, 20.764], [-0.193, 3.44, 20.745], [-9.819, -1.618, 20.768]]}, "structure_relaxed_in_r2scan": {"lattice_angstrom": [[0.0, 5.448, 0.0], [-11.009, -2.724, 0.0], [4.961, -0.17, 38.291]], "species": ["Nb", "Nb", "Nb", "Nb", "Nb", "Nb", "Nb", "Nb", "N", "Ga", "Nb", "Nb", "Nb", "Nb", "Nb", "Nb", "Nb", "N", "N", "N", "N", "N", "N", "N", "Ga", "Ga", "Ga", "Ga", "Ga", "Ga", "Ga", "N", "N", "N", "N", "N", "N", "N", "Al", "Al", "Al", "Al", "Al", "Al", "Al", "N", "N", "N", "N", "N", "N", "N", "Ga", "Ga", "Ga", "Ga", "Ga", "Ga", "Ga", "N", "N", "N", "N", "N", "N", "N", "Al", "Al", "Al", "Al", "Al", "Al", "Al", "N", "N", "N", "N", "N", "N", "N", "Ga", "Ga", "Ga", "Ga", "Ga", "Ga", "Ga", "N", "N", "N", "N", "N", "N", "N", "Al", "Al", "Al", "Al", "Al", "Al", "Al", "N", "N", "N", "N", "N", "N", "N", "Ga", "Ga", "Ga", "Ga", "Ga", "Ga", "Ga", "N", "N", "N", "N", "N", "N", "N", "Al", "Al", "Al", "Al", "Al", "Al", "Al", "N", "N", "N", "N", "N", "N", "N", "Ga", "Ga", "Ga", "Ga", "Ga", "Ga", "Ga", "N", "N", "N", "N", "N", "N", "N", "Nb", "Nb", "Nb", "Nb", "Nb", "Nb", "Nb", "Nb", "Nb", "Nb", "Nb", "Nb", "Nb", "Nb", "Nb", "Nb", "Nb", "Nb", "Nb", "Nb", "Nb", "Nb", "Nb", "Nb", "Nb", "Nb", "Nb", "Nb", "Nb", "Nb", "Nb"], "cartesian_positions_angstrom": [[-0.174, 3.401, -15.279], [-4.643, -0.375, -15.17], [-3.056, 2.982, -15.121], [-5.92, 2.033, -15.131], [-8.593, 1.376, -15.084], [-7.306, -1.048, -15.088], [-9.972, -1.721, -15.1], [-1.785, 0.393, -15.022], [-1.535, 4.036, -13.804], [-3.868, 1.317, -13.277], [-1.156, 2.209, -12.797], [-10.91, 2.328, -12.643], [-6.558, 0.362, -12.661], [-5.289, 3.383, -12.639], [-7.976, 2.795, -12.567], [-9.39, -0.115, -12.553], [-2.91, 4.612, -12.368], [-1.591, 2.696, -10.629], [-4.744, 2.8, -10.562], [-11.003, 2.679, -10.529], [-6.286, 0.04, -10.527], [-7.864, 2.751, -10.477], [-9.444, -0.019, -10.474], [-3.109, -0.048, -10.423], [-3.172, 1.818, -9.946], [-0.025, 1.78, -9.886], [-9.423, 1.81, -9.854], [-7.841, -0.879, -9.845], [-6.272, 1.852, -9.861], [-1.525, 4.484, -9.806], [-4.735, -0.868, -9.811], [-3.15, 1.824, -7.929], [-0.008, 1.804, -7.907], [-9.431, 1.817, -7.887], [-7.86, -0.901, -7.879], [-6.284, 1.823, -7.89], [-1.559, 4.522, -7.869], [-4.726, -0.899, -7.864], [-3.142, 0.011, -7.333], [-9.442, -0.002, -7.323], [-1.58, 2.705, -7.316], [-4.71, 2.726, -7.318], [-7.857, 2.728, -7.315], [-11.0, 2.719, -7.308], [-6.294, 0.011, -7.299], [-9.44, -0.002, -5.427], [-6.291, 0.005, -5.412], [-7.862, 2.725, -5.422], [-3.14, 0.003, -5.433], [-4.713, 2.725, -5.423], [0.002, 0.0, -5.419], [-1.574, 2.718, -5.424], [-11.01, -0.909, -4.756], [-7.865, -0.907, -4.759], [-9.434, 1.814, -4.76], [-4.713, -0.906, -4.762], [-6.288, 1.821, -4.756], [-1.573, 4.538, -4.763], [-3.145, 1.813, -4.757], [-11.009, -0.908, -2.798], [-7.864, -0.908, -2.798], [-9.436, 1.816, -2.798], [-4.718, -0.908, -2.798], [-6.291, 1.816, -2.798], [-1.573, 4.54, -2.798], [-3.145, 1.816, -2.798], [-9.436, 0.0, -2.226], [-6.291, 0.0, -2.226], [-7.864, 2.724, -2.226], [-3.145, 0.0, -2.226], [-4.718, 2.724, -2.226], [0.0, 0.0, -2.226], [-1.573, 2.724, -2.226], [-9.436, 0.0, -0.334], [-6.291, 0.0, -0.334], [-7.864, 2.724, -0.334], [-3.145, 0.0, -0.334], [-4.718, 2.724, -0.334], [0.0, 0.0, -0.334], [-1.573, 2.724, -0.334], [-11.009, -0.908, 0.334], [-7.864, -0.908, 0.334], [-9.436, 1.816, 0.334], [-4.718, -0.908, 0.334], [-6.291, 1.816, 0.334], [-1.573, 4.54, 0.334], [-3.145, 1.816, 0.334], [-11.009, -0.908, 2.3], [-7.864, -0.908, 2.3], [-9.436, 1.816, 2.3], [-4.718, -0.908, 2.3], [-6.291, 1.816, 2.3], [-1.573, 4.54, 2.3], [-3.145, 1.816, 2.3], [-9.436, 0.0, 2.872], [-6.291, 0.0, 2.872], [-7.864, 2.724, 2.872], [-3.145, 0.0, 2.872], [-4.718, 2.724, 2.872], [0.0, 0.0, 2.872], [-1.573, 2.724, 2.872], [-9.437, 0.0, 4.765], [-6.29, 0.001, 4.764], [-7.864, 2.725, 4.764], [-3.145, 0.001, 4.765], [-4.717, 2.725, 4.765], [-0.001, 0.0, 4.765], [-1.573, 2.724, 4.765], [-11.01, -0.908, 5.43], [-7.864, -0.906, 5.427], [-9.437, 1.817, 5.428], [-4.717, -0.906, 5.428], [-6.29, 1.818, 5.426], [-1.573, 4.54, 5.43], [-3.145, 1.816, 5.429], [-7.863, -0.904, 7.387], [-9.437, 1.817, 7.389], [-6.29, 1.822, 7.386], [-0.002, 1.815, 7.391], [-4.718, -0.904, 7.39], [-1.573, 4.538, 7.392], [-3.145, 1.816, 7.391], [-7.864, 2.728, 7.961], [-6.29, 0.007, 7.96], [-9.438, 0.0, 7.964], [-4.717, 2.728, 7.963], [-0.001, 5.446, 7.968], [-3.144, 0.001, 7.968], [-1.574, 2.722, 7.971], [-7.863, 2.731, 9.853], [-6.289, 0.016, 9.853], [-9.439, -0.002, 9.856], [-0.002, 5.439, 9.862], [-4.714, 2.733, 9.857], [-1.575, 2.716, 9.867], [-3.141, 0.001, 9.863], [-7.86, -0.899, 10.508], [-6.288, 1.833, 10.516], [-9.432, 1.814, 10.519], [-4.719, -0.898, 10.514], [-11.006, -0.918, 10.524], [-1.573, 4.53, 10.528], [-3.151, 1.815, 10.531], [-9.366, 1.78, 12.456], [-7.79, -0.893, 12.452], [-10.951, -0.965, 12.465], [-6.236, 1.882, 12.468], [-4.7, -0.868, 12.462], [-1.546, 4.488, 12.477], [-3.15, 1.812, 12.482], [-4.608, 2.797, 13.504], [-3.0, -0.004, 13.492], [-6.234, 0.076, 13.426], [-7.831, 2.748, 13.491], [-9.366, -0.043, 13.528], [-1.43, 2.647, 13.511], [-10.896, 2.638, 13.534], [-9.839, -1.612, 15.929], [-8.498, 1.386, 15.935], [-0.202, 3.549, 15.924], [-1.608, 0.506, 15.906], [-3.022, 2.873, 15.922], [-7.14, -1.035, 15.95], [-5.807, 2.04, 15.989], [-4.443, -0.268, 15.949], [-2.292, 4.335, 18.356], [-0.918, 1.956, 18.336], [-5.022, 3.576, 18.386], [-3.64, 1.235, 18.368], [-7.798, 2.937, 18.351], [-6.389, 0.531, 18.363], [-10.562, 2.291, 18.349], [-9.182, -0.11, 18.324], [-2.972, 2.744, 20.761], [-1.584, 0.384, 20.746], [-5.718, 2.108, 20.738], [-4.325, -0.318, 20.748], [-8.478, 1.455, 20.73], [-7.12, -0.962, 20.74], [-0.223, 3.418, 20.735], [-9.843, -1.639, 20.753]]}}, {"contact_face": "(110)", "contact_strains_percent": [-2.8, -4.8], "area_angstrom2": 42.8, "formula": "Al20Ga20N47Nb35", "electron_barrier_eV": 1.98, "hole_barrier_eV": 2.2, "interface_energy_J_per_m2": -0.57, "rough_electron_barrier_at_the_opposite_face_eV": 0.43, "k_mesh": [6, 4, 1], "largest_force_eV_per_angstrom": 0.076, "relaxation_settled": true, "thickest_mixed_layer_angstrom": 1.4, "contact_atoms": 35, "contact_atoms_over_3.6_angstrom_from_the_semiconductors": 18, "structure_from_the_learned_potential": {"lattice_angstrom": [[0.0, 5.448, 0.0], [-7.864, -2.724, 0.0], [0.726, 1.799, 36.1]], "species": ["Nb", "Nb", "Nb", "Nb", "Nb", "Nb", "Nb", "Nb", "Nb", "Nb", "Nb", "Nb", "N", "N", "N", "N", "N", "Ga", "Ga", "Ga", "Ga", "Ga", "N", "N", "N", "N", "N", "Al", "Al", "Al", "Al", "Al", "N", "N", "N", "N", "N", "Ga", "Ga", "Ga", "Ga", "Ga", "N", "N", "N", "N", "N", "Al", "Al", "Al", "Al", "Al", "N", "N", "N", "N", "N", "Ga", "Ga", "Ga", "Ga", "Ga", "N", "N", "N", "N", "N", "Al", "Al", "Al", "Al", "Al", "N", "N", "N", "N", "N", "Ga", "Ga", "Ga", "Ga", "Ga", "Al", "N", "N", "N", "N", "N", "Al", "Al", "Al", "Al", "N", "N", "N", "N", "Nb", "Nb", "Nb", "Nb", "Nb", "N", "N", "N", "Nb", "Nb", "Nb", "Nb", "Nb", "Nb", "Nb", "Nb", "Nb", "Nb", "Nb", "Nb", "Nb", "Nb", "Nb", "Nb", "Nb", "Nb"], "cartesian_positions_angstrom": [[-2.666, 3.267, -15.029], [-2.631, 0.548, -15.022], [-0.043, 4.168, -15.009], [-5.25, -0.408, -15.014], [-5.293, 2.317, -15.005], [-0.0, 1.421, -14.998], [-3.921, -1.339, -12.615], [-3.982, 1.383, -12.567], [-6.573, 0.428, -12.585], [-1.325, -0.278, -12.544], [-1.359, 2.437, -12.563], [-6.554, 3.17, -12.465], [-3.129, -0.003, -10.742], [-4.734, 2.732, -10.725], [-0.011, 0.004, -10.59], [-6.303, -0.012, -10.487], [-1.558, 2.713, -10.454], [-4.71, -0.9, -9.878], [-3.141, 1.816, -9.866], [-6.3, 1.81, -9.848], [-1.574, 4.52, -9.813], [-7.863, -0.928, -9.813], [-4.702, -0.915, -7.943], [-3.161, 1.805, -7.936], [-6.285, 1.826, -7.922], [-1.577, 4.551, -7.901], [0.003, 1.81, -7.883], [-6.284, -0.001, -7.316], [-1.576, 2.718, -7.31], [-4.717, 2.725, -7.31], [-3.151, 0.0, -7.301], [-7.86, -2.721, -7.29], [-6.286, 0.002, -5.446], [-3.149, 0.003, -5.438], [-4.718, 2.727, -5.444], [0.0, -0.004, -5.428], [-1.579, 2.724, -5.442], [-7.863, -0.905, -4.75], [-4.719, -0.907, -4.745], [-6.288, 1.815, -4.745], [-1.575, 4.54, -4.745], [-3.148, 1.818, -4.744], [-7.864, -0.908, -2.798], [-4.718, -0.908, -2.798], [-6.291, 1.816, -2.798], [-1.573, 4.54, -2.798], [-3.145, 1.816, -2.798], [-6.291, 0.0, -2.226], [-3.145, 0.0, -2.226], [-4.718, 2.724, -2.226], [0.0, 0.0, -2.226], [-1.573, 2.724, -2.226], [-6.291, 0.0, -0.334], [-3.145, 0.0, -0.334], [-4.718, 2.724, -0.334], [0.0, 0.0, -0.334], [-1.573, 2.724, -0.334], [-7.864, -0.908, 0.334], [-4.718, -0.908, 0.334], [-6.291, 1.816, 0.334], [-1.573, 4.54, 0.334], [-3.145, 1.816, 0.334], [-7.864, -0.908, 2.3], [-4.718, -0.908, 2.3], [-6.291, 1.816, 2.3], [-1.573, 4.54, 2.3], [-3.145, 1.816, 2.3], [-6.291, 0.0, 2.872], [-3.145, 0.0, 2.872], [-4.718, 2.724, 2.872], [0.0, 0.0, 2.872], [-1.573, 2.724, 2.872], [-6.29, 0.004, 4.782], [-3.145, 0.0, 4.768], [-4.728, 2.725, 4.775], [0.006, -0.002, 4.763], [-1.574, 2.726, 4.778], [-7.861, -0.917, 5.417], [-4.714, -0.907, 5.427], [-6.298, 1.82, 5.442], [-1.566, 4.551, 5.415], [-3.154, 1.816, 5.418], [-7.876, 2.722, 8.052], [-3.159, 1.818, 7.382], [-1.562, 4.557, 7.384], [-4.704, -0.907, 7.396], [-7.859, -0.93, 7.393], [-6.303, 1.816, 7.447], [-1.576, 2.728, 7.909], [-3.135, 0.012, 7.966], [-6.286, -0.024, 7.956], [-4.711, 2.734, 7.978], [-1.583, 2.758, 9.745], [-6.272, -0.104, 9.848], [-3.116, 0.019, 9.866], [-4.716, 2.762, 9.885], [-6.256, 1.753, 10.796], [-0.048, 1.842, 10.824], [-4.603, -0.854, 10.916], [-1.514, 4.533, 10.916], [-3.07, 1.876, 10.967], [-7.675, 2.752, 12.033], [-4.811, 0.955, 12.147], [-1.542, 2.772, 12.197], [-5.838, 2.402, 13.473], [-0.654, 1.336, 13.551], [-3.174, 3.29, 13.551], [-3.297, 0.486, 13.603], [-0.527, 4.08, 13.604], [-5.893, -0.334, 13.587], [-4.542, -1.283, 16.057], [-1.908, -0.409, 16.075], [-7.161, -2.217, 16.075], [-4.551, 1.445, 16.063], [-1.934, 2.314, 16.084], [-7.162, 0.505, 16.08], [-3.234, 3.234, 18.566], [-0.61, 4.145, 18.573], [-5.852, 2.327, 18.58], [-3.234, 0.512, 18.574], [-0.609, 1.422, 18.586], [-5.854, -0.399, 18.573]]}, "structure_relaxed_in_r2scan": {"lattice_angstrom": [[0.0, 5.448, 0.0], [-7.864, -2.724, 0.0], [0.782, 1.842, 35.994]], "species": ["Nb", "Nb", "Nb", "Nb", "Nb", "Nb", "Nb", "Nb", "Nb", "Nb", "Nb", "Nb", "N", "N", "N", "N", "N", "Ga", "Ga", "Ga", "Ga", "Ga", "N", "N", "N", "N", "N", "Al", "Al", "Al", "Al", "Al", "N", "N", "N", "N", "N", "Ga", "Ga", "Ga", "Ga", "Ga", "N", "N", "N", "N", "N", "Al", "Al", "Al", "Al", "Al", "N", "N", "N", "N", "N", "Ga", "Ga", "Ga", "Ga", "Ga", "N", "N", "N", "N", "N", "Al", "Al", "Al", "Al", "Al", "N", "N", "N", "N", "N", "Ga", "Ga", "Ga", "Ga", "Ga", "Al", "N", "N", "N", "N", "N", "Al", "Al", "Al", "Al", "N", "N", "N", "N", "Nb", "Nb", "Nb", "Nb", "Nb", "N", "N", "N", "Nb", "Nb", "Nb", "Nb", "Nb", "Nb", "Nb", "Nb", "Nb", "Nb", "Nb", "Nb", "Nb", "Nb", "Nb", "Nb", "Nb", "Nb"], "cartesian_positions_angstrom": [[-2.649, 3.255, -15.017], [-2.654, 0.532, -15.039], [-0.045, 4.156, -15.017], [-5.284, -0.405, -15.016], [-5.294, 2.314, -15.028], [-0.023, 1.421, -15.005], [-3.938, -1.313, -12.644], [-3.995, 1.421, -12.622], [-6.606, 0.408, -12.583], [-1.346, -0.292, -12.542], [-1.351, 2.422, -12.576], [-6.59, 3.157, -12.471], [-3.129, -0.016, -10.697], [-4.73, 2.743, -10.687], [-0.004, 0.01, -10.559], [-6.294, -0.001, -10.453], [-1.557, 2.722, -10.427], [-4.702, -0.9, -9.876], [-3.146, 1.812, -9.891], [-6.287, 1.819, -9.854], [-1.571, 4.532, -9.816], [-7.859, -0.916, -9.817], [-4.702, -0.913, -7.914], [-3.159, 1.806, -7.923], [-6.284, 1.829, -7.899], [-1.573, 4.552, -7.881], [0.005, 1.81, -7.859], [-6.283, 0.001, -7.322], [-1.576, 2.718, -7.322], [-4.714, 2.726, -7.314], [-3.148, 0.003, -7.307], [-7.857, -2.72, -7.295], [-6.284, 0.002, -5.433], [-3.145, 0.003, -5.425], [-4.715, 2.726, -5.43], [0.003, -0.004, -5.415], [-1.577, 2.724, -5.433], [-7.862, -0.905, -4.758], [-4.717, -0.907, -4.752], [-6.286, 1.815, -4.751], [-1.573, 4.538, -4.752], [-3.145, 1.818, -4.75], [-7.864, -0.908, -2.798], [-4.718, -0.908, -2.798], [-6.291, 1.816, -2.798], [-1.573, 4.54, -2.798], [-3.145, 1.816, -2.798], [-6.291, 0.0, -2.226], [-3.145, 0.0, -2.226], [-4.718, 2.724, -2.226], [0.0, 0.0, -2.226], [-1.573, 2.724, -2.226], [-6.291, 0.0, -0.334], [-3.145, 0.0, -0.334], [-4.718, 2.724, -0.334], [0.0, 0.0, -0.334], [-1.573, 2.724, -0.334], [-7.864, -0.908, 0.334], [-4.718, -0.908, 0.334], [-6.291, 1.816, 0.334], [-1.573, 4.54, 0.334], [-3.145, 1.816, 0.334], [-7.864, -0.908, 2.3], [-4.718, -0.908, 2.3], [-6.291, 1.816, 2.3], [-1.573, 4.54, 2.3], [-3.145, 1.816, 2.3], [-6.291, 0.0, 2.872], [-3.145, 0.0, 2.872], [-4.718, 2.724, 2.872], [0.0, 0.0, 2.872], [-1.573, 2.724, 2.872], [-6.295, -0.002, 4.767], [-3.15, -0.003, 4.755], [-4.733, 2.72, 4.762], [-0.001, -0.007, 4.755], [-1.579, 2.72, 4.763], [-7.869, -0.922, 5.428], [-4.718, -0.913, 5.431], [-6.304, 1.812, 5.449], [-1.574, 4.545, 5.425], [-3.16, 1.812, 5.424], [-7.89, 2.715, 8.055], [-3.172, 1.811, 7.373], [-1.58, 4.55, 7.375], [-4.714, -0.915, 7.389], [-7.876, -0.93, 7.384], [-6.31, 1.801, 7.428], [-1.593, 2.726, 7.92], [-3.141, 0.007, 7.969], [-6.301, -0.036, 7.953], [-4.728, 2.722, 7.985], [-1.62, 2.782, 9.75], [-6.262, -0.136, 9.84], [-3.091, 0.052, 9.868], [-4.761, 2.751, 9.877], [-6.254, 1.715, 10.834], [-0.084, 1.927, 10.861], [-4.56, -0.811, 10.866], [-1.466, 4.611, 10.972], [-3.067, 1.948, 11.005], [-7.593, 2.815, 12.038], [-4.77, 0.909, 12.149], [-1.471, 2.831, 12.208], [-5.735, 2.42, 13.472], [-0.58, 1.368, 13.6], [-3.098, 3.3, 13.554], [-3.231, 0.521, 13.589], [-0.442, 4.114, 13.585], [-5.849, -0.32, 13.595], [-4.499, -1.272, 16.021], [-1.858, -0.378, 16.053], [-7.095, -2.189, 16.043], [-4.472, 1.458, 16.029], [-1.866, 2.356, 16.078], [-7.106, 0.53, 16.048], [-3.195, 3.262, 18.488], [-0.562, 4.177, 18.507], [-5.797, 2.353, 18.506], [-3.178, 0.543, 18.542], [-0.561, 1.459, 18.522], [-5.802, -0.373, 18.51]]}}], "notes_on_the_results": {"notes": ["in cell 3 one or more of the contact's atoms have at least four N neighbours, as in their nitride, which the mixed layer's thickness can miss; the barrier is that of this reacted interface", "in cells 1, 2 and 3 the two interfaces together hold much more N than the semiconductor's formula gives, as the search could add and remove atoms; a real contact with less N to draw on could have another barrier", "a negative interface energy may mean that the two crystals gain by reacting, or may come from where a free chemical potential was put in its range. The barrier is that of the arrangements found, and another search could give a different one", "the search could add or remove atoms at the chemical potentials given, as if from a reservoir, and the interface energy includes what that gained; had the two crystals been their only source, with pure elements left over or the alloy's proportions shifted, the same cells would give 0.25 J/m², or less if those elements reacted in turn"]}, "run_times": ["structure search with the learned potential PET-MAD, 5 runs (70 to 206 atoms): 311 to 756 s each on 16 vCPUs (AMD EPYC, Intel Xeon).", "r²SCAN relaxation in our DFT code, 3 runs (122 to 206 atoms): 207 to 1,002 s each on 16 vCPUs (AMD EPYC, Intel Xeon).", "r²SCAN single point in our DFT code (206 atoms): 1,921 s on 16 vCPUs (Intel Xeon).", "r²SCAN single point in our DFT code, 2 runs (122 to 181 atoms): 131 to 193 s each on 16 vCPUs (AMD EPYC)."]}